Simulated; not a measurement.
{"formula": "YPdPt2Ga2", "space_group": "P-3m1", "property": "Bader charges", "method": {"name": "r²SCAN, with Bader's analysis of the density", "program": "our DFT code", "known_error": "In our tests on over 100 crystals, our DFT code's and VASP's mean charges of an element differed by 0.01 e in the median, and by about 0.3 e at most, in perchlorates, where our DFT code's match a calculation with all the electrons."}, "notes": ["A Bader charge is not an oxidation state: in a salt it's usually smaller, and in an alloy it also counts how the atoms share the space.", "Our own script averages the atoms' charges, and gives any maximum of the density on a bond between two like atoms of a non-metal or metalloid to those atoms.", "Electrons between the atoms, as in an electride, count as an atom's unless the density has a maximum there.", "The values leave out spin–orbit coupling."], "structure": {"cell": {"a": 4.334, "c": 6.422}, "sites": [["Y", "1a", 0, 0, 0], ["Pd", "1b", 0, 0, 0.5], ["Pt", "2d", "1/3", "2/3", 0.2773], ["Ga", "2d", "1/3", "2/3", 0.6869]], "relaxed_in": "r²SCAN", "starting_structure": "a calculated one from the Alexandria database"}, "values": {"mean_charges_e": {"Y": 1.87, "Pd": -0.29, "Pt": -1.35, "Ga": 0.56}, "mean_basin_volumes_Å3": {"Y": 14.7, "Pd": 16.3, "Pt": 23.7, "Ga": 13.0}}, "ground_state": {"method": "r²SCAN", "program": "our DFT code", "energy_above_hull_meV_per_atom": 0, "magnetic_order": "none"}, "run_times": {"this_property": ["Our DFT code, r²SCAN single point with Bader charges (6 atoms, 972 k-points): 16 s on 4 vCPUs (AMD EPYC)."]}}